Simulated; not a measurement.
{"formula": "MgNi2Sn", "space_group": "P6_3/mmc", "property": "electric field gradients and quadrupole couplings", "method": {"name": "r²SCAN", "program": "our DFT code", "known_error": "In our tests on 74 crystals, 83 quadrupole couplings of various elements lay typically 10% from the measured ones, and within 25% four times in five, though small ones can be far off."}, "notes": ["The gradients are for atoms at rest. Vzz is the tensor's principal value of largest size. A coupling is the size of eQVzz/h, for the isotope's tabulated quadrupole moment Q (Stone, IAEA, INDC(NDS)-0833, 2021).", "Spin–orbit coupling is left out, which can move the gradients at and beside Sn. In our tests it moved some heavy elements' by next to nothing, and Bi's in Bi₂Se₃ by over half.", "The gradient at Ni is less sure than the known error says. In our repeats of gradients over 0.3 × 10²¹ V/m² that passed our other checks, our DFT code's and VASP's sizes differed by over a quarter at 17 of 48 sites of Ni and 12 of 44 of Ir, against 4% of all others."], "caution": "Some of these results are doubtful; see the notes after them.", "values": {"sites": {"Mg": {"Vzz_1e21_V_per_m2": -0.94, "asymmetry": 0.0, "Vzz_axis": "along c (towards a neighbouring Ni)", "isotope": "25Mg", "quadrupole_coupling_size_MHz": 4.53, "highest_NQR_line_MHz": 1.36}, "Ni": {"Vzz_1e21_V_per_m2": -2.9, "asymmetry": 0.0, "isotope": "61Ni", "quadrupole_coupling_size_MHz": 11.4, "highest_NQR_line_MHz": 5.68}, "Sn": {"Vzz_1e21_V_per_m2": 23.9, "asymmetry": 0.0}}}, "structure": {"cell": {"a": 4.237, "c": 7.891}, "sites": [["Mg", "2c", "1/3", "2/3", 0.25], ["Ni", "4f", "1/3", "2/3", 0.5861], ["Sn", "2a", 0, 0, 0]], "relaxed_in": "r²SCAN", "starting_structure": "a calculated one from the Open Quantum Materials Database"}, "ground_state": {"method": "r²SCAN", "program": "our DFT code", "energy_above_hull_meV_per_atom": 50, "magnetic_order": "none"}, "notes_on_the_results": {"notes": ["At Ni and Sn, a coarser mesh of k-points may change the gradient by up to a quarter, or by 0.04 × 10²¹ V/m² where it is small.", "The remaining notes are on the crystal's structure and ground state.", "Another structure of this formula, a measured one (COD 1522736) in space group Fm-3m, lies 36 meV per atom below the crystal."]}, "run_times": {"this_property": ["Our DFT code, r²SCAN single point with electric field gradients (8 atoms, 3,971 k-points): 7 s on 16 vCPUs (AMD EPYC).", "Our DFT code, r²SCAN single point with electric field gradients (8 atoms, 1,800 k-points): 15 s on 4 vCPUs (AMD EPYC).", "Together these used 2.9 vCPU-minutes."]}}